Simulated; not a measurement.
{"formula": "CaNiF5", "space_group": "C2/c", "property": "magnetic ground state among collinear orders", "method": {"name": "r²SCAN+U (U = 2.4 eV on Ni)", "program": "dft", "known_error": "On oxides and halides with a U in our tests, it told rightly whether a magnet has a net moment or is an antiferromagnet in 158 of 184, missed measured ordered moments by 0.3 μB on average, and gave an order to 10 of 11 that really have none. Its competing phases and elements may have used one too. Put on one zero, their energies agreed within 0.13 meV per atom in nine of ten, but about one magnetic run in fifty ended in another state."}, "notes": ["The moments are spins alone, and a site's is that within a sphere whose radius is about 0.4 of its atom's shortest bond.", "A label such as F3 counts that element's sites, in the structure's order.", "In our tests on five chlorides and bromides, the gap in r²SCAN with a U was up to 1.5 eV too narrow. We have tested no fluoride, whose gap may be several eV too narrow."], "caution": "Some of these results are doubtful; see the notes after them.", "structure": {"cell": {"a": 8.871, "b": 6.215, "c": 7.71, "beta": 115.99}, "sites": [["Ca", "4e", 0, 0.4503, 0.25], ["Ni", "4a", 0, 0, 0], ["F", "4e", 0, 0.077, 0.25], ["F", "8f", 0.0107, 0.2934, 0.9721], ["F", "8f", 0.2226, 0.0163, 0.6146]], "relaxed_in": "r²SCAN+U (U = 2.4 eV on Ni)", "starting_structure": "a calculated one from the Materials Project"}, "values": {"magnetic_order": "antiferromagnetic", "kind_of_order_is_decided_in_this_method": true, "net_moment_μB_per_formula_unit": 0.0, "site_moments_μB": {"Ni": [0.9, -0.9], "F3": [0.04, -0.04]}, "list_of_orders": [{"order": "the ground state's order (spins opposed in all of the Ni–Ni pairs at 3.83 Å, all at 5.41 Å and none at 5.43 Å)", "energy_meV_per_magnetic_atom": -34}, {"order": "spins opposed in all of the Ni–Ni pairs at 3.83 Å, none at 5.41 Å and all at 5.43 Å", "energy_meV_per_magnetic_atom": -34}, {"order": "spins opposed in all of the Ni–Ni pairs at 3.83 Å, half at 5.41 Å and half at 5.43 Å", "energy_meV_per_magnetic_atom": -34}, {"order": "spins opposed in half of the Ni–Ni pairs at 3.83 Å, half at 5.41 Å and all at 5.43 Å", "energy_meV_per_magnetic_atom": -16.9}, {"order": "parallel spins", "energy_meV_per_magnetic_atom": 0}]}, "ground_state": {"method": "r²SCAN+U", "program": "dft", "energy_above_hull_meV_per_atom": 0}, "notes_on_the_results": {"notes": ["By their coarse meshes of k-points, the list's energies can be several meV off.", "Spins are opposed in all of the Ni–Ni pairs at 3.85 Å and in half at 5.41 Å. The spins form alternating (001) layers, 3.5 Å apart. The pairs that F bridges at over 140° are Ni–F–Ni at 3.85 Å (152°), all opposed.", "This is the lowest state found from nine collinear starts. The list's distances and energies, per Ni, are from rougher runs with fewer k-points, on the structure relaxed from parallel spins. With the two compared states relaxed and with the full k-points, this state lies 37 meV per Ni below parallel spins. The list leaves out further states, from −16.9 up.", "The electrons with a U may settle in several states, and this is the lowest that a search found in this cell. A run that starts from free atoms' orbitals, with high parallel spins, ends instead in another insulating state with moments of 2.2 μB. That lies 19 meV per atom above the lowest state that a search of the orbitals finds, with both on a starting guess that a learned potential had relaxed and DFT hadn't."]}}